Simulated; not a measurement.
{"formula": "AgAsSe2", "space_group": "R-3m", "property": "a calculation that gave no result", "of": "the paramagnet's gap, local moments and mass enhancement, from its d electrons' repulsion", "method": {"name": "DFT+DMFT, starting from the crystal as relaxed in r²SCAN", "program": "Quantum ESPRESSO 7.5", "settings": {"double_counting": "fixed", "kelvin": 600, "anion_u": true}, "in_general": "Dynamical mean-field theory solves open d shells' density–density repulsion by quantum Monte Carlo, without magnetic order, spin–orbit coupling or correlations between atoms. It starts from DFT, with a fixed U lowering anions' p levels. U is from linear response (±0.5 eV), and J 70% of the atom's. Gaps are mostly within 1 eV of measurement (Fe₂O₃'s is nearly doubled), γ within about threefold. Some Mott insulators stay metallic. Its bands are r²SCAN's, or PBEsol's if that loop fails, lets a d count run away or loses a high spin. In our tests its gaps on r²SCAN's and PBEsol's bands differed by up to about 0.8 eV, either way. On r²SCAN's its γ was lower in 9 of 10 metals, typically by 15%, and so further below measurement in 8. On r²SCAN's bands over a third of the high-spin oxides of Mn, Fe and Co didn't settle, and so got no values. On PBEsol's, the fluoride MnF₂'s gap is 2 to 4 eV too narrow. Quantum ESPRESSO gives the bands and U. TRIQS gives the orbitals and lattice sums, and w2dynamics the Monte Carlo, which TRIQS repeats. Our own scripts run the loop, fit the self-energy, and derive gaps, masses and γ."}, "notes": ["Its times may leave out other runs that it had begun."], "structure": {"cell": {"a": 3.892, "c": 19.619}, "sites": [["Ag", "3a", 0, 0, 0], ["As", "3b", 0, 0, 0.5], ["Se", "6c", 0, 0, 0.2454]], "relaxed_in": "r²SCAN", "starting_structure": "a measured one from the Crystallography Open Database"}, "notes_on_the_results": {"notes": ["In PBEsol without spin, the d shell of Ag has under 0.25 states in the nearest 1.5 eV of the filled bands or of the empty ones. That is this method's cut-off, so it finds no open shell to correlate."]}, "run_times": {"this_calculation": ["Quantum ESPRESSO, PBEsol ground state with its orbital projections (4 atoms): 8 s on 16 vCPUs (AMD EPYC)."]}}